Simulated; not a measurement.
{"formula": "Ti5Mo4Zn", "space_group": "P4/mmm", "property": "orbital make-up of the electronic states", "method": {"name": "r²SCAN, with Löwdin's projections of the states", "program": "our DFT code", "known_error": "In our tests on 61 crystals, our DFT code and VASP agreed within 0.05 eV on a centre and 1 point on a share nine times in ten, but another choice of orbitals often changes a share by 10 to 60% of itself, and typically moves a centre by 0.1 eV, or by 0.3 for an early metal's d and 0.7 for a metal's p."}, "notes": ["Our DFT code projects the states on free atoms' orbitals, made orthogonal by Löwdin's method, and our own script averages over energy, so counts and shares are approximate.", "A shell's centre is the mean energy of the middle 80% of its filled states, over all its element's atoms, and its marks are the means around their 10% and 90% points. Its count includes its share of the bonds, so a formally empty shell has one too.", "In our tests against measurement (in arXiv:1505.05245 and arXiv:2007.11150), r²SCAN put the d states of Zn and Cd 1.6 to 3.2 eV too high.", "Energies are from the Fermi level, and states are counted down to −17 eV. A shell may have gaps between its marks, so its centre is a mean and needn't be a level. Weight in a distant band can pull a mark far out, and the centre too.", "Densities of states are of both spins, and are converged to about 5%, except beside narrow peaks and in dips. Those at the Fermi level are averaged over about 0.1 eV, so beside a steep edge they take in its tail.", "The rest of the states lies in shells that aren't named, such as most elements' outer s, or in no orbital, as between the atoms. Most metals' empty p shells aren't projected on, so their neighbours' counts and shares take in part of that weight."], "values": {"filled_shells": {"Ti 3d": {"electrons_per_atom": 2.9, "centre_eV": -1.45, "lower_mark_eV": -3.2, "upper_mark_eV": -0.2}, "Mo 4d": {"electrons_per_atom": 5.5, "centre_eV": -1.72, "lower_mark_eV": -3.2, "upper_mark_eV": -0.4}, "Zn 3d": {"electrons_per_atom": 9.9, "centre_eV": -7.2, "lower_mark_eV": -7.4, "upper_mark_eV": -7.0}}, "states_at_the_fermi_level_per_eV_per_atom": 1.38, "mean_states_per_eV_per_atom_in_ranges_from_the_fermi_level": {"−1.5 to 0 eV": 1.33, "−0.3 to 0 eV": 1.5, "0 to 0.3 eV": 1.15, "0 to 1.5 eV": 0.7}, "shares_at_the_fermi_level_percent": {"Ti 3d": 45, "Mo 4d": 37, "the rest": 18}, "states_at_the_fermi_level_per_eV_per_atom_of_its_element": {"Ti 3d": 1.24, "Mo 4d": 1.28, "Zn 3d": 0.026}}, "structure": {"cell": {"a": 3.189, "c": 15.452}, "sites": [["Ti", "1a", 0, 0, 0], ["Ti", "2g", 0, 0, 0.2025], ["Ti", "2g", 0, 0, 0.3952], ["Mo", "2h", 0.5, 0.5, 0.0992], ["Mo", "2h", 0.5, 0.5, 0.3035], ["Zn", "1d", 0.5, 0.5, 0.5]], "relaxed_in": "r²SCAN", "starting_structure": "a calculated one from the Alexandria database"}, "ground_state": {"method": "r²SCAN", "program": "our DFT code", "energy_above_hull_meV_per_atom": 74, "magnetic_order": "none"}, "notes_on_the_results": {"notes": ["Within 1.5 eV of the Fermi level the density of states, per eV and atom and averaged over about 0.1 eV, is highest (1.52) at −0.15 eV. Within 1.5 eV of the Fermi level it is lowest (0.35) at +1.00 eV."]}, "run_times": {"this_property": ["Our DFT code, r²SCAN single point with density of states (10 atoms, 363 k-points, 2,205-point k-mesh for the density of states): 19 s on 16 vCPUs (AMD EPYC)."]}}